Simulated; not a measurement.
{"formula": "MnRh6Ga5", "space_group": "Cmmm", "property": "orbital make-up of the electronic states", "method": {"name": "r²SCAN, with Löwdin's projections of the states", "program": "our DFT code", "known_error": "In our tests on 61 crystals, our DFT code and VASP agreed within 0.05 eV on a centre and 1 point on a share nine times in ten, but another choice of orbitals often changes a share by 10 to 60% of itself, and typically moves a centre by 0.1 eV, or by 0.3 for an early metal's d and 0.7 for a metal's p."}, "notes": ["Our DFT code projects the states on free atoms' orbitals, made orthogonal by Löwdin's method, and our own script averages over energy, so counts and shares are approximate.", "A shell's centre is the mean energy of the middle 80% of its filled states, over all its element's atoms, and its marks are the means around their 10% and 90% points. Its count includes its share of the bonds, so a formally empty shell has one too.", "Energies are from the Fermi level, and states are counted down to −12 eV, or −17 for Ga 4s and Ga 4p. A shell may have gaps between its marks, so its centre is a mean and needn't be a level. Weight in a distant band can pull a mark far out, and the centre too.", "Densities of states are of both spins, and are converged to about 5%, except beside narrow peaks and in dips. Those at the Fermi level are averaged over about 0.1 eV, so beside a steep edge they take in its tail.", "The rest of the states lies in shells that aren't named, such as most elements' outer s, or in no orbital, as between the atoms. Most metals' empty p shells aren't projected on, so their neighbours' counts and shares take in part of that weight.", "The remaining notes are on the crystal's structure and ground state.", "r²SCAN can give a metal moments that are too large, or that the real one lacks, and can choose the wrong order."], "structure": {"cell": {"a": 4.248, "b": 12.748, "c": 6.016}, "sites": [["Mn", "2a", 0, 0, 0], ["Rh", "4l", 0, 0.5, 0.258], ["Rh", "8n", 0, 0.1697, 0.2515], ["Ga", "2d", 0, 0, 0.5], ["Ga", "4i", 0, 0.3384, 0], ["Ga", "4j", 0, 0.3336, 0.5]], "relaxed_in": "r²SCAN", "starting_structure": "a calculated one from the Alexandria database"}, "values": {"filled_shells": {"Mn 3d": {"electrons_per_atom": 5.5, "centre_eV": -3.14, "lower_mark_eV": -5.0, "upper_mark_eV": -1.2}, "Rh 4d": {"electrons_per_atom": 8.4, "centre_eV": -3.09, "lower_mark_eV": -5.5, "upper_mark_eV": -1.4}, "Ga 4s": {"electrons_per_atom": 1.0, "centre_eV": -8.08, "lower_mark_eV": -10.1, "upper_mark_eV": -4.5}, "Ga 4p": {"electrons_per_atom": 2.1, "centre_eV": -4.65, "lower_mark_eV": -8.4, "upper_mark_eV": -1.7}}, "states_at_the_fermi_level_per_eV_per_atom": 0.18, "mean_states_per_eV_per_atom_in_ranges_from_the_fermi_level": {"−1.5 to 0 eV": 0.39, "−0.3 to 0 eV": 0.17, "0 to 0.3 eV": 0.23, "0 to 1.5 eV": 0.45}, "shares_at_the_fermi_level_percent": {"Rh 4d": 62, "Ga 4p": 23, "Mn 3d": 6, "Ga 4s": 2, "the rest": 6}, "states_at_the_fermi_level_per_eV_per_atom_of_its_element": {"Mn 3d": 0.14, "Rh 4d": 0.22, "Ga 4s": 0.01, "Ga 4p": 0.096}}, "ground_state": {"method": "r²SCAN", "program": "our DFT code", "energy_above_hull_meV_per_atom": 0, "magnetic_order": "ferromagnetic"}, "notes_on_the_results": {"notes": ["Within 1.5 eV of the Fermi level the density of states, per eV and atom and averaged over about 0.1 eV, is highest (0.93) at the lower end of that range. Within 1.5 eV of the Fermi level it is lowest (0.17) at −0.15 eV."]}, "run_times": {"this_property": ["Our DFT code, r²SCAN single point with density of states (12 atoms, 486 k-points, 2,816-point k-mesh for the density of states, spin-polarised): 97 s on 16 vCPUs (AMD EPYC)."]}}